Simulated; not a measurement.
{"formula": "RhF4", "space_group": "Fdd2", "property": "magnetic ground state among collinear orders", "method": {"name": "r²SCAN", "program": "dft", "known_error": "On insulators without a U in our tests, it told rightly whether a magnet has a net moment or is an antiferromagnet in 124 of 135, missed measured ordered moments by 0.4 μB on average, and gave an order to 9 of 22 that really have none. Its competing phases and elements may have used one too. Put on one zero, their energies agreed within 0.13 meV per atom in nine of ten, but about one magnetic run in fifty ended in another state."}, "notes": ["The moments are spins alone, and a site's is that within a sphere whose radius is about 0.4 of its atom's shortest bond. That holds only a third to three quarters of a 4d or 5d ion's spin.", "A label such as F2 counts that element's sites, in the structure's order."], "caution": "Some of these results are doubtful; see the notes after them.", "values": {"magnetic_order": "ferromagnetic", "kind_of_order_is_decided_in_this_method": true, "net_moment_μB_per_formula_unit": 1.0, "magnetisation_T": 0.19, "site_moments_μB": {"Rh": 0.51, "F2": 0.13}, "list_of_orders": [{"order": "parallel spins", "energy_meV_per_magnetic_atom": 0}, {"order": "spins opposed in 1/4 of the Rh–Rh pairs at 3.60 Å, half at 5.39 Å and half at 5.58 Å", "energy_meV_per_magnetic_atom": 1.4}, {"order": "spins opposed in half of the Rh–Rh pairs at 3.60 Å, all at 5.39 Å and all at 5.58 Å", "energy_meV_per_magnetic_atom": 2.3}, {"order": "spins opposed in half of the Rh–Rh pairs at 3.60 Å, all at 5.39 Å and none at 5.58 Å", "energy_meV_per_magnetic_atom": 2.7}, {"order": "spins opposed in all of the Rh–Rh pairs at 3.60 Å, none at 5.39 Å and none at 5.58 Å", "energy_meV_per_magnetic_atom": 4.2}]}, "structure": {"cell": {"a": 9.084, "b": 9.532, "c": 5.805}, "sites": [["Rh", "8a", 0, 0, 0], ["F", "16b", 0.1205, 0.0836, 0.2537], ["F", "16b", 0.1204, 0.0841, 0.789]], "relaxed_in": "r²SCAN", "starting_structure": "a calculated one from the Open Quantum Materials Database"}, "ground_state": {"method": "r²SCAN", "program": "dft", "energy_above_hull_meV_per_atom": 0}, "notes_on_the_results": {"notes": ["By their coarse meshes of k-points, the list's energies can be several meV off.", "This is the lowest state found from nine collinear starts. The list's distances and energies, per Rh, are from rougher runs with fewer k-points, on the structure relaxed from parallel spins. With the full k-points, and relaxed only where that promised a gain, the best other state lies 1.4 meV per Rh higher. The list leaves out further states, from +2.9 up.", "Without a U, the gap in r²SCAN of a compound with moments on an open d shell can be several times too narrow.", "The ground state leaves out spin–orbit coupling, which is strong on Rh, and can change or remove the moments, and with them the order and any gap."]}}